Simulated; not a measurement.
{"subject": "A step of wet etching: the Si–O bond of Si(CH₃)₃–OSiH₃, attacked in water by H₃PO₄ with H₃O⁺, with 3 further water molecules", "context": "The cluster is a free molecule that stands for one site of a low-k organosilicate, with no lattice to hold it. The etchant is met in hot phosphoric acid. Clusters and etchants are crossed systematically, so this needn't be a workable etch, and one step's rate isn't a film's etch rate.", "cluster_smiles": "C[Si:1](C)(C)[O:2][SiH3]", "etchant_smiles": "[OH:3]P(O)(O)=O.[OH3+]", "numbered_atoms": "1 is the centre, 2 leaves it, and 3 or an atom like it attacks. Protons on N, O, S and halogens are free to move, so the names are of the starting forms.", "total_charge": 1, "method": {"search": "A learned potential (OrbMol-v2), with a correction for the solvent that we fitted to DFT, searched at random for the complexes, intermediates and saddles, with protons passing directly or by way of the other molecules. It kept only paths on which the named etchant breaks the named bond, though a water may bind the centre too, and which leave the cluster's other bonds whole. So an attack by another of the molecules, on another bond or on a capping group may be faster. Most of that search ran on a quicker network that we taught to copy the potential, which then refined the lowest. All structures are closed shells, so no path by way of radicals, or of the solid's own electrons and holes, was searched.", "structures_and_vibrations": "B3LYP-D4 in PySCF, in a C-PCM continuum of water with SMD's radii (but at least 2 Å for metals), then converged the lowest candidates, followed each saddle downhill to both its ends by relaxations in short steps, and gave the vibrations, by differences of its forces. Its basis is def2-SVP on H to F, and def2-TZVP on heavier atoms without the main groups' f functions, with diffuse functions on N, chalcogens and halogens. Every structure, vibration and energy here is from DFT or beyond. ", "energies": "Final energies are single points by PySCF, in the def2-TZVPD basis with density fitting, in SMD's continuum of water at 25 °C, with SMD18's radii for Br and I and at least 2 Å for each metal. Elements past Kr have def2's scalar-relativistic core potentials, and there is no other relativity, no spin–orbit coupling and no counterpoise correction. The second continuum is C-PCM, with 1.2 times the van der Waals radii (1.32 Å for H, and at least 2.4 Å for metals) and no surface tensions. The values in a vacuum are on the same structures. There most ions with two or more negative charges don't bind their last electrons, which only the basis holds in. CCSD(T) is a composite estimate of its basis limit in a vacuum, with ωB97M-V's solvation energy added: Hartree–Fock in quadruple zeta, MP2's correlation extrapolated from triple and quadruple zeta (both by PySCF), and Psi4's DLPNO-CCSD(T) less its local MP2 in triple zeta, with its normal cut-offs, but for a tight one on pairs and looser ones on triples. The bases are jun-cc-pV(n+d)Z for H, B to F and Al to Cl, cc-pwCVnZ for the d block, and aug-cc-pwCVnZ less its highest diffuse shell for the heavier p block, with core potentials from Cu on. The d block's outer cores and the heavier p block's d shells are correlated, and other cores are frozen. On 14 small reactions of ours, the local approximation was 0.014 eV (0.6% of their mean size) from canonical CCSD(T) on average, and at most 0.04 eV (3%), and bound every complex a little too weakly. ωB97M-V was repeated in def2-QZVPPD, as a check of the basis. Psi4 repeated ωB97M-V as a second code, with PCMSolver's IEF-PCM on the same spheres, in the median of five tilings. It began from PySCF's orbitals in a small basis, and took from PySCF SMD's surface tensions and any core potentials' integrals.", "charges_and_bond_orders": "Charges, Wiberg's bond orders (both in intrinsic atomic orbitals) and frontier levels are ωB97M-V's in SMD. Atoms are numbered by their lines in that point's own structure, and angles are in degrees.", "free_energies": "A free energy adds to each method's energy the zero-point and thermal terms of a rigid rotor and harmonic oscillator, with Grimme's free-rotor entropy for soft modes, at 1 mol/L. Each state is the lowest arrangement that was found for it, with no symmetry number or entropy of conformers, so values are for one bond. Changes of conformer and of hydrogen bonds, the moves of protons away from an intermediate's centre or within the reactants' and products' complexes, and a metal's uptake of water are all taken to be fast.", "barriers_and_rates": "The barrier is the largest rise in free energy along the path, from the separate reactants, their complex, or any intermediate that is reached before that rise's top. B3LYP-D4, with estimated thermal terms, judges which minima off the path are so reached. But where such a minimum seemed deep enough to raise the barrier, and its way in lay within about 30 kJ/mol of that top, ωB97M-V at 25 °C settles it for all methods. Every method's barrier is along the path that is lowest by ωB97M-V, which needn't be its own lowest. Rates are Eyring's, with no tunnelling or recrossing. The continuum is that of pure water at 25 °C at every temperature, which is a rough stand-in for a hot or concentrated bath, and its own entropy is counted in the energy. Bringing molecules together costs a gas's entropy here, so a barrier from the separate reactants probably grows too fast with temperature, by roughly 15 kJ/mol in 100 K, and these rates give no reliable activation energy."}, "known_errors": "These calculations missed their check against measurements, in every method. On 31 measured rates of molecules in water, ωB97M-V's barriers are 13 kJ/mol (17%) off on average, which is over a hundredfold in rate. It orders 49 of 53 clearly different pairs of molecules' rates rightly, but its differences are about as far off as the measured ones are large. Against 19 etch rates of Si, Ge and their compounds, each taken as one site's barrier, it's 27 kJ/mol (30%) off, and orders only 16 of 21 clear pairs rightly, so it doesn't predict selectivities. Its 22 activation energies are 30 kJ/mol (51%) too low on average. No molecule tested an oxidation, fluoride's attack on Si, or any bond of Si or Ge but Si–O, and nothing tested HfO₂, ZrO₂, a low-k film or any III–V compound but AlN. For Si–O bonds, ωB97M-V's barriers are 13 kJ/mol (19%) too high on average for four methylsiloxanes with H₃O⁺ and OH⁻, but 30 (30%) too low against six etch rates of silica. In our own tests, three new searches in place of the one, with an earlier and less thorough way of following them up, moved 102 barriers by 4 kJ/mol (6%) on average, 13 of them by over 10, and by at most 26. Converging and vibrating the structures again in a triple-zeta basis on every atom moved 21 smaller cases' barriers by 1.2 kJ/mol (1.4%) on average, and by at most 4. The forces leave out the grid's response. Adding it, on a finer grid, moved 34 structures' free energies by 0.3 kJ/mol on average (0.4% of a typical barrier), and by at most 3.", "separate_reactants": {"about": "The zero of every level is the cluster alone at 1 mol/L, and the etchant together with its waters at 1 mol/L, each in the continuum. That leaves out the coming together of H₃PO₄ and H₃O⁺ from a dilute bath, whose free energy is +10 kJ/mol by ωB97M-V at 1 mol/L, from three waters round each. The etchant's waters are arranged as in a further search, for forms with fewer hydrogen bonds, whose softer vibrations lower the free energy. ", "cluster": {"centre": "Si2", "centre's_charge": 1.59, "centre's_neighbours": [{"atoms": "Si2–O5", "group": "O(Si), which leaves", "length_ang": 1.673, "bond_order": 0.7, "charge": -1.01, "hydrogen_bonds_accepted": 0}, {"atoms": "Si2–C1", "group": "CH₃", "length_ang": 1.865, "bond_order": 0.82, "charge": -0.92, "angle_from_the_leaving_atom": 108}, {"atoms": "Si2–C3", "group": "CH₃", "length_ang": 1.862, "bond_order": 0.84, "charge": -0.91, "angle_from_the_leaving_atom": 107}, {"atoms": "Si2–C4", "group": "CH₃", "length_ang": 1.865, "bond_order": 0.82, "charge": -0.92, "angle_from_the_leaving_atom": 108}], "highest_filled_eV": -10.222, "lowest_empty_eV": 1.002}, "etchant_with_its_waters": {"molecules": "H₄PO₄⁺ + 4 H₂O", "highest_filled_eV": -12.009, "imaginary_modes_counted_as_real_per_cm": ["22i"]}}, "mechanism": "direct: no adduct of the new group was found to lie on the path", "lowest_path_found": [{"point": "the reactants' complex", "molecules": "Si₂C₃H₁₂O + H₄PO₄⁺ + 4 H₂O", "free_energy_at_25_C_kJ_per_mol": {"ωB97M-V": 30.6, "PBE0-D3(BJ)": 22.4, "r²SCAN-D4": 25.6, "LC-ωPBE-D3(BJ)": 28.9, "ωB97M-V in C-PCM": 37.6}, "energy_without_thermal_terms_by_ωB97M-V_kJ_per_mol": -46.4, "centre": "Si2", "centre's_charge": 1.57, "centre's_neighbours": [{"atoms": "Si2–O5", "group": "O(Si), which leaves", "length_ang": 1.707, "bond_order": 0.65, "charge": -0.97, "hydrogen_bonds_accepted": 1}, {"atoms": "Si2–C1", "group": "CH₃", "length_ang": 1.858, "bond_order": 0.86, "charge": -0.9, "angle_from_the_leaving_atom": 106}, {"atoms": "Si2–C3", "group": "CH₃", "length_ang": 1.861, "bond_order": 0.85, "charge": -0.91, "angle_from_the_leaving_atom": 107}, {"atoms": "Si2–C4", "group": "CH₃", "length_ang": 1.861, "bond_order": 0.84, "charge": -0.91, "angle_from_the_leaving_atom": 107}]}, {"point": "saddle 1", "what": "Between the two ends of its descents, Si2–O11 forms, Si2–O5 breaks, H29 moves from O9 to O12 and H37 moves from O14 to O5.", "unstable_mode_per_cm": "104i", "that_mode_mostly_changes": ["Si2–O11"], "free_energy_at_25_C_kJ_per_mol": {"ωB97M-V": 98.1, "PBE0-D3(BJ)": 101.5, "r²SCAN-D4": 104.5, "LC-ωPBE-D3(BJ)": 102.7, "ωB97M-V in C-PCM": 108.6}, "energy_without_thermal_terms_by_ωB97M-V_kJ_per_mol": 12.2, "centre": "Si2", "centre's_charge": 1.5, "centre's_neighbours": [{"atoms": "Si2–O5", "group": "OH(Si), which leaves", "length_ang": 1.899, "bond_order": 0.42, "charge": -0.85, "hydrogen_bonds_accepted": 0}, {"atoms": "Si2–C1", "group": "CH₃", "length_ang": 1.866, "bond_order": 0.88, "charge": -0.88, "angle_from_the_leaving_atom": 94}, {"atoms": "Si2–C3", "group": "CH₃", "length_ang": 1.863, "bond_order": 0.87, "charge": -0.89, "angle_from_the_leaving_atom": 95}, {"atoms": "Si2–C4", "group": "CH₃", "length_ang": 1.869, "bond_order": 0.87, "charge": -0.87, "angle_from_the_leaving_atom": 96}, {"atoms": "Si2–O11", "group": "O(P)", "length_ang": 2.309, "bond_order": 0.2, "charge": -1.01, "hydrogen_bonds_accepted": 0, "angle_from_the_leaving_atom": 179}], "other_changing_bonds": [{"atoms": "O5–H37", "length_ang": 1.07, "bond_order": 0.57}, {"atoms": "O9–H29", "length_ang": 1.035, "bond_order": 0.63}, {"atoms": "O12–H29", "length_ang": 1.509, "bond_order": 0.2}, {"atoms": "O14–H37", "length_ang": 1.412, "bond_order": 0.25}]}, {"point": "the products' complex", "molecules": "SiC₃H₁₁PO₄ + SiH₄O + H₃O⁺ + 3 H₂O", "free_energy_at_25_C_kJ_per_mol": {"ωB97M-V": 33.1, "PBE0-D3(BJ)": 25.4, "r²SCAN-D4": 29.4, "LC-ωPBE-D3(BJ)": 32.6, "ωB97M-V in C-PCM": 50.0}, "energy_without_thermal_terms_by_ωB97M-V_kJ_per_mol": -55.5, "centre": "Si2", "centre's_charge": 1.58, "centre's_neighbours": [{"atoms": "Si2–O5", "group": "OH(Si), which leaves", "length_ang": 4.897, "bond_order": 0, "charge": -0.89, "hydrogen_bonds_accepted": 1}, {"atoms": "Si2–C1", "group": "CH₃", "length_ang": 1.857, "bond_order": 0.85, "charge": -0.91}, {"atoms": "Si2–C3", "group": "CH₃", "length_ang": 1.856, "bond_order": 0.85, "charge": -0.91}, {"atoms": "Si2–C4", "group": "CH₃", "length_ang": 1.854, "bond_order": 0.86, "charge": -0.9}, {"atoms": "Si2–O11", "group": "O(P)", "length_ang": 1.72, "bond_order": 0.61, "charge": -0.94, "hydrogen_bonds_accepted": 0}]}], "barrier": {"at_25_C_kJ_per_mol": {"ωB97M-V": 98.1, "PBE0-D3(BJ)": 101.5, "r²SCAN-D4": 104.5, "LC-ωPBE-D3(BJ)": 102.7, "ωB97M-V in C-PCM": 108.6}, "range_over_the_methods_kJ_per_mol": 10.5, "that_range_as_percent_of_ωB97M-V's_barrier": 11, "by_ωB97M-V_it_runs": "from the separate reactants to saddle 1", "its_parts_by_ωB97M-V_kJ_per_mol": {"energy_in_a_vacuum": 35.9, "the_continuum": -23.7, "zero_point_energy": 18.9, "thermal_enthalpy": -6.6, "minus_T_times_entropy": 73.5}, "the_same_rise_by_the_structures'_B3LYP-D4_kJ_per_mol": 101.3, "the_same_rise_in_repeats_kJ_per_mol": {"ωB97M-V/def2-QZVPPD": 100.6, "ωB97M-V by Psi4": 98.5}}, "rates": [{"celsius": 25, "barrier_by_ωB97M-V_kJ_per_mol": 98.1, "log10_of_the_rate_per_second_with_1_mol_per_L_of_etchant_with_its_parts_together": {"ωB97M-V": -4.4, "PBE0-D3(BJ)": -5.0, "r²SCAN-D4": -5.5, "LC-ωPBE-D3(BJ)": -5.2, "ωB97M-V in C-PCM": -6.2}}, {"celsius": 80, "barrier_by_ωB97M-V_kJ_per_mol": 110.8, "log10_of_the_rate_per_second_with_1_mol_per_L_of_etchant_with_its_parts_together": {"ωB97M-V": -3.5, "PBE0-D3(BJ)": -4.0, "r²SCAN-D4": -4.5, "LC-ωPBE-D3(BJ)": -4.2, "ωB97M-V in C-PCM": -5.1}}, {"celsius": 160, "barrier_by_ωB97M-V_kJ_per_mol": 129.0, "log10_of_the_rate_per_second_with_1_mol_per_L_of_etchant_with_its_parts_together": {"ωB97M-V": -2.6, "PBE0-D3(BJ)": -3.0, "r²SCAN-D4": -3.4, "LC-ωPBE-D3(BJ)": -3.1, "ωB97M-V in C-PCM": -3.9}}], "net_reaction": {"about": "That bond's reaction with the neutral reagent, between separate molecules in the continuum with no explicit water, each at 1 mol/L but for water, which is pure. Against eight measured equilibria, ωB97M-V's net reactions are 28 kJ/mol (109%) too favourable for the four in which HF replaces a borate's OH, and 6 (47%) off on average for the rest.", "smiles": "C[Si](C)(C)O[SiH3] + O=P(O)(O)O >> C[Si](C)(C)OP(=O)(O)O + O[SiH3]", "free_energy_at_25_C_kJ_per_mol": {"ωB97M-V": -2.2, "PBE0-D3(BJ)": -2.0, "r²SCAN-D4": -0.6, "LC-ωPBE-D3(BJ)": -3.4, "CCSD(T)": -1.2, "ωB97M-V in C-PCM": 0.9}, "energy_without_thermal_terms_by_ωB97M-V_kJ_per_mol": -6.3}, "starts_in_the_search": 9573, "series": ["Si–OSiH₃, with OH or CH₃ on the centre, in which what changes is the number of CH₃ groups on the centre", "Si–OSiH₃, with F or CH₃ on the centre, in which what changes is the number of CH₃ groups on the centre", "Si–OSiH₃, with OSiH₃ or CH₃ on the centre, in which what changes is the number of CH₃ groups on the centre", "Si(CH₃)₂R–OSiH₃, in which what changes is the group R on the centre", "Si(CH₃)₃–OSiH₃ with each etchant"], "structures_ang": {"the separate cluster": ["C 0.764 1.252 1.228", "Si 0.421 -0.185 0.090", "C 1.201 -1.754 0.718", "C 0.972 0.202 -1.650", "O -1.230 -0.450 0.065", "Si -2.669 0.259 -0.264", "H 1.847 1.455 1.278", "H 0.409 1.042 2.251", "H 0.264 2.168 0.873", "H 2.298 -1.651 0.758", "H 0.963 -2.605 0.058", "H 0.844 -1.995 1.733", "H 0.472 1.108 -2.032", "H 0.740 -0.631 -2.334", "H 2.061 0.376 -1.682", "H -2.909 1.408 0.646", "H -3.740 -0.747 -0.069", "H -2.708 0.747 -1.667"], "the reactants' complex": ["C -3.287 0.265 -0.831", "Si -2.210 1.676 -0.283", "C -3.070 3.321 -0.418", "C -1.516 1.403 1.422", "O -0.890 1.699 -1.364", "Si 0.227 2.871 -1.759", "O -0.291 -0.645 -2.350", "P 0.714 -1.363 -1.412", "O -0.058 -1.783 -0.133", "O 1.902 -0.460 -1.050", "O 1.199 -2.579 -2.226", "O 1.350 -3.133 1.517", "O 2.390 -4.277 -0.792", "O 2.753 -1.240 2.879", "O 2.067 0.715 1.103", "H -2.758 -0.697 -0.746", "H -4.189 0.215 -0.199", "H -3.609 0.394 -1.877", "H -3.427 3.503 -1.445", "H -3.943 3.341 0.256", "H -2.406 4.152 -0.130", "H -0.799 2.197 1.688", "H -2.322 1.409 2.174", "H -1.002 0.430 1.482", "H -0.448 3.994 -2.450", "H 0.887 3.370 -0.530", "H 1.215 2.238 -2.657", "H -0.577 0.272 -2.032", "H 1.731 -3.299 -1.677", "H 1.933 0.056 -0.101", "H 1.883 -2.511 2.077", "H 0.473 -2.316 0.573", "H 0.861 -3.706 2.129", "H 2.152 -3.969 0.115", "H 3.357 -4.213 -0.847", "H 2.473 -1.091 3.797", "H 3.714 -1.376 2.927", "H 2.307 0.049 1.798", "H 1.213 1.088 1.375"], "saddle 1": ["C -1.038 1.362 1.039", "Si 0.180 1.356 -0.374", "C 0.218 2.834 -1.508", "C 0.987 -0.233 -0.938", "O 1.635 1.941 0.696", "Si 3.000 2.867 0.317", "O -3.820 -0.185 -2.360", "P -2.444 -0.605 -1.703", "O -1.881 -1.760 -2.587", "O -2.834 -1.189 -0.303", "O -1.588 0.609 -1.657", "O -0.641 -3.658 -1.434", "O 1.279 -1.835 2.081", "O 1.733 0.727 2.858", "O -1.143 -2.626 1.053", "H -2.042 1.634 0.688", "H -0.731 2.082 1.813", "H -1.100 0.366 1.502", "H 1.167 2.878 -2.068", "H 0.122 3.764 -0.925", "H -0.599 2.799 -2.240", "H 2.032 -0.298 -0.601", "H 0.445 -1.102 -0.540", "H 0.969 -0.303 -2.036", "H 3.561 2.375 -0.958", "H 2.603 4.285 0.199", "H 3.943 2.667 1.437", "H -4.451 -0.910 -2.513", "H -1.383 -2.542 -2.128", "H 1.568 -2.479 2.749", "H 1.015 1.017 3.443", "H -0.776 -3.442 -0.479", "H -1.074 -4.516 -1.573", "H -0.302 -2.296 1.457", "H 1.892 -1.957 1.337", "H 1.543 -0.224 2.645", "H 1.669 1.438 1.639", "H -1.582 -3.159 1.734", "H -2.133 -1.683 0.238"], "the products' complex": ["C -0.090 3.842 -0.268", "Si 0.003 2.278 -1.265", "C 1.749 1.693 -1.493", "C -0.940 2.387 -2.857", "O -1.269 -2.439 -0.922", "Si -0.991 -1.845 -2.448", "O -1.446 1.683 2.021", "P -0.866 0.546 1.092", "O -1.666 -0.721 1.145", "O 0.579 0.436 1.653", "O -0.817 1.059 -0.370", "O 0.746 -1.102 4.116", "O -0.745 -2.600 2.676", "O 0.619 -3.525 0.691", "O 2.113 -1.222 0.566", "H 0.394 4.664 -0.822", "H 0.426 3.733 0.699", "H -1.136 4.131 -0.073", "H 2.274 1.620 -0.528", "H 2.302 2.404 -2.130", "H 1.773 0.705 -1.980", "H -0.509 3.181 -3.490", "H -1.998 2.631 -2.674", "H -0.892 1.441 -3.419", "H -0.934 -3.027 -3.337", "H 0.297 -1.113 -2.513", "H -2.089 -0.941 -2.866", "H -2.389 1.888 1.890", "H -1.486 -1.793 -0.201", "H 1.216 -0.254 1.175", "H 0.891 -4.449 0.575", "H 1.642 -1.432 4.289", "H 0.855 -0.388 3.457", "H -0.114 -2.086 3.309", "H -1.204 -1.874 2.130", "H -0.043 -3.321 -0.017", "H -0.165 -3.082 1.991", "H 2.235 -0.996 -0.370", "H 1.675 -2.108 0.572"]}, "run_times": ["search by a learned potential (OrbMol-v2) plus a model of solvation (39 atoms): 1,185 s on 32 vCPUs (AMD EPYC).", "convergence of saddles, with the descents to their ends, by B3LYP-D4 in C-PCM water, in PySCF, 3 runs (39 atoms): 1,587 to 3,935 s each on 16 vCPUs (AMD EPYC, Intel Xeon).", "relaxation of the lowest candidates by B3LYP-D4 in C-PCM water, in PySCF, 4 runs (39 atoms): 367 to 1,124 s each on 16 vCPUs (AMD EPYC, Intel Xeon).", "vibrations by B3LYP-D4 in C-PCM water, in PySCF, 4 runs (39 atoms): 1,427 to 1,683 s each on 32 vCPUs (AMD EPYC, Intel Xeon).", "def2-TZVPD single points in PySCF, in four functionals in SMD water, and in ωB97M-V also in C-PCM and a vacuum, 6 runs (39 atoms): 1,222 to 1,750 s each on 8 vCPUs (AMD EPYC, Intel Xeon).", "search by a learned potential (OrbMol-v2) plus a model of solvation, 4 runs (18 to 21 atoms): 193 to 1,065 s each on 16 vCPUs (AMD EPYC, Intel Xeon).", "relaxation of the lowest candidates by B3LYP-D4 in C-PCM water, in PySCF, 3 runs (6 to 18 atoms): 17 to 288 s each on 4 vCPUs (AMD EPYC).", "vibrations by B3LYP-D4 in C-PCM water, in PySCF, 4 runs (18 to 21 atoms): 165 to 511 s each on 16 vCPUs (AMD EPYC, Intel Xeon).", "relaxation of the lowest candidates by B3LYP-D4 in C-PCM water, in PySCF, 3 runs (20 to 21 atoms): 169 to 338 s each on 8 vCPUs (AMD EPYC, Intel Xeon).", "def2-TZVPD single points in PySCF, in four functionals in SMD water, and in ωB97M-V also in C-PCM and a vacuum, 6 runs (6 to 21 atoms): 39 to 501 s each on 4 vCPUs (AMD EPYC, Intel Xeon).", "search by a learned potential (OrbMol-v2) plus a model of solvation, 2 runs (6 to 8 atoms): 18 to 161 s each on 4 vCPUs (AMD EPYC).", "vibrations by B3LYP-D4 in C-PCM water, in PySCF, 2 runs (6 to 8 atoms): 21 to 79 s each on 4 vCPUs (AMD EPYC).", "ωB97M-V/def2-QZVPPD single point in SMD water, in PySCF, 3 runs (39 atoms): 487 to 1,060 s each on 32 vCPUs (AMD EPYC, Intel Xeon).", "ωB97M-V/def2-QZVPPD single point in SMD water, in PySCF (18 atoms): 193 s on 4 vCPUs (AMD EPYC).", "ωB97M-V/def2-QZVPPD single point in SMD water, in PySCF (21 atoms): 204 s on 8 vCPUs (AMD EPYC)."]}